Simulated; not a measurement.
{"material": "amorphous P₀.₆Ga₀.₄O₂.₁ on 4H-SiC", "family": "amorphous insulators on GaN and silicon carbide", "design": {"channel": "4H-SiC", "host": "P", "guest": "Ga", "share": 0.4, "nitrogen": 0}, "what": "one periodic stack of amorphous P₀.₆Ga₀.₄O₂.₁ and 4H-SiC(0001), with two interfaces", "formula": "Ga14C120H24O83P20Si120", "method": "Quenched from the melt with the learned potential PET-MAD, and partly relaxed in r²SCAN with the channel's inner planes held. The barriers use this stack's line-up, HSE06 edges for the channel, and dielectric-dependent PBE0 edges for the vibrating glass. The channel is two mirrored halves, whose backs are capped with hydrogen and face each other across a gap.", "check_against_measurements": {"summary": "Barriers for holes were compared with 18 photoemission values from three groups, mostly of simple oxides on GaN. A change of insulator within one group's values was 0.63 eV off, against 1.03 eV for predicting no change, but among the metal oxides alone it was hardly better than predicting no change. Barriers for electrons failed the same check (1.6 eV off, no better than no change), and oxynitrides, the interface's own dipole and the other properties are unchecked.", "properties": {"barrier for holes": {"bar": "missed, with an error in a change of 0.63 eV, where 0.5 was allowed and predicting no change gives 1.03", "least_change_taken_as_resolved": "0.65 eV"}}, "failed": {"barrier for electrons": "an error in a change of 1.63 eV, against a bar of 0.50 and 1.60 for predicting no change"}}, "known_limit": "Against 12 measured cases on GaN and SiC, ten of this method's conduction edges were within about 0.8 eV, as often high as low. MgO's was about 3 eV too low, and that of an oxide of Al and Ti 1.5 eV too high. So a change in the barrier for electrons between insulators was no better than predicting none.", "caveats": ["By our own rule, a cell is partly crystallised if its cations' strongest Bragg peak is over half a perfect crystal's. Glassy ones have 0.15 to 0.4 of it, and some lie between.", "The hybrid's gaps of these glasses can miss those of real films by about 2 eV either way. Silica's is 9.9 eV against a measured 8.9 (Afanas'ev and Stesmans, 2000), and MgO's barriers on GaN are 2.3 eV for holes and 0.1 for electrons, against a measured 1.2 and 2.8 (Supardan and colleagues, 2019)."], "quench_ps": 13.8, "partly_crystallised": false, "strongest_bragg_peak_of_the_cations": 0.226, "barriers_ev": {"electrons": 2.499, "holes": 2.675}, "r2scan_gap_at_one_k_point_ev": 2.72, "largest_force_left_ev_angstrom": 0.066, "structure_from_learned_potential": {"lattice_angstrom": [[9.228, 5.328, 0.0], [-9.228, 5.328, 0.0], [0.0, 0.0, 46.253]], "sites_fractional": [["Si", 0.9964, 0.4979, 0.593], ["Si", 0.1643, 0.8356, 0.5904], ["Si", 0.9978, 0.9984, 0.5912], ["Si", 0.1638, 0.3326, 0.5924], ["Si", 0.3265, 0.6652, 0.5927], ["Si", 0.3274, 0.1661, 0.5915], ["Si", 0.4969, 0.5011, 0.5904], ["Si", 0.6604, 0.8295, 0.5925], ["Si", 0.4963, 0.0027, 0.5938], ["Si", 0.6621, 0.3329, 0.5927], ["Si", 0.838, 0.6708, 0.5896], ["Si", 0.8302, 0.1748, 0.596], ["C", 0.1613, 0.6662, 0.5789], ["C", 0.3313, 0.0004, 0.5783], ["C", 0.1618, 0.166, 0.5786], ["C", 0.3308, 0.5007, 0.5783], ["C", 0.4961, 0.8338, 0.5802], ["C", 0.4975, 0.3344, 0.5788], ["C", 0.6671, 0.6677, 0.5784], ["C", 0.8288, 0.0019, 0.5819], ["C", 0.6639, 0.1678, 0.5794], ["C", 0.8304, 0.4986, 0.5795], ["C", 1.0, 0.8361, 0.5762], ["C", 0.9969, 0.3333, 0.5791], ["Si", 0.1656, 0.6661, 0.538], ["Si", 0.3333, 0.0, 0.5379], ["Si", 0.1656, 0.1665, 0.5379], ["Si", 0.3325, 0.5, 0.5378], ["Si", 0.4993, 0.8337, 0.5386], ["Si", 0.4998, 0.3333, 0.5379], ["Si", 0.6667, 0.6671, 0.5375], ["Si", 0.8323, 0.001, 0.539], ["Si", 0.6665, 0.1669, 0.5386], ["Si", 0.8329, 0.499, 0.5381], ["Si", 0.0005, 0.8341, 0.5367], ["Si", 0.999, 0.3331, 0.5385], ["C", 0.1667, 0.5, 0.5246], ["C", 0.3333, 0.8333, 0.5246], ["C", 0.1667, 1.0, 0.5246], ["C", 0.3333, 0.3333, 0.5246], ["C", 0.5, 0.6667, 0.5246], ["C", 0.5, 0.1667, 0.5246], ["C", 0.6667, 0.5, 0.5246], ["C", 0.8333, 0.8333, 0.5246], ["C", 0.6667, 1.0, 0.5246], ["C", 0.8333, 0.3333, 0.5246], ["C", 0.0, 0.6667, 0.5246], ["C", 0.0, 0.1667, 0.5246], ["Si", 0.1667, 0.5, 0.4836], ["Si", 0.3333, 0.8333, 0.4836], ["Si", 0.1667, 1.0, 0.4836], ["Si", 0.3333, 0.3333, 0.4836], ["Si", 0.5, 0.6667, 0.4836], ["Si", 0.5, 0.1667, 0.4836], ["Si", 0.6667, 0.5, 0.4836], ["Si", 0.8333, 0.8333, 0.4836], ["Si", 0.6667, 1.0, 0.4836], ["Si", 0.8333, 0.3333, 0.4836], ["Si", 0.0, 0.6667, 0.4836], ["Si", 0.0, 0.1667, 0.4836], ["C", 0.1667, 0.6667, 0.47], ["C", 0.3333, 0.0, 0.47], ["C", 0.1667, 0.1667, 0.47], ["C", 0.3333, 0.5, 0.47], ["C", 0.5, 0.8333, 0.47], ["C", 0.5, 0.3333, 0.47], ["C", 0.6667, 0.6667, 0.47], ["C", 0.8333, 0.0, 0.47], ["C", 0.6667, 0.1667, 0.47], ["C", 0.8333, 0.5, 0.47], ["C", 0.0, 0.8333, 0.47], ["C", 0.0, 0.3333, 0.47], ["Si", 0.1667, 0.6667, 0.4292], ["Si", 0.3333, 0.0, 0.4292], ["Si", 0.1667, 0.1667, 0.4292], ["Si", 0.3333, 0.5, 0.4292], ["Si", 0.5, 0.8333, 0.4292], ["Si", 0.5, 0.3333, 0.4292], ["Si", 0.6667, 0.6667, 0.4292], ["Si", 0.8333, 0.0, 0.4292], ["Si", 0.6667, 0.1667, 0.4292], ["Si", 0.8333, 0.5, 0.4292], ["Si", 0.0, 0.8333, 0.4292], ["Si", 0.0, 0.3333, 0.4292], ["C", 1.0, 0.5, 0.4157], ["C", 0.1667, 0.8333, 0.4157], ["C", 0.0, 0.0, 0.4157], ["C", 0.1667, 0.3333, 0.4157], ["C", 0.3333, 0.6667, 0.4157], ["C", 0.3333, 0.1667, 0.4157], ["C", 0.5, 0.5, 0.4157], ["C", 0.6667, 0.8333, 0.4157], ["C", 0.5, 1.0, 0.4157], ["C", 0.6667, 0.3333, 0.4157], ["C", 0.8333, 0.6667, 0.4157], ["C", 0.8333, 0.1667, 0.4157], ["Si", 1.0, 0.5, 0.3747], ["Si", 0.1667, 0.8333, 0.3747], ["Si", 0.0, 0.0, 0.3747], ["Si", 0.1667, 0.3333, 0.3747], ["Si", 0.3333, 0.6667, 0.3747], ["Si", 0.3333, 0.1667, 0.3747], ["Si", 0.5, 0.5, 0.3747], ["Si", 0.6667, 0.8333, 0.3747], ["Si", 0.5, 1.0, 0.3747], ["Si", 0.6667, 0.3333, 0.3747], ["Si", 0.8333, 0.6667, 0.3747], ["Si", 0.8333, 0.1667, 0.3747], ["C", 0.1667, 0.6667, 0.3611], ["C", 0.3333, 0.0, 0.3611], ["C", 0.1667, 0.1667, 0.3611], ["C", 0.3333, 0.5, 0.3611], ["C", 0.5, 0.8333, 0.3611], ["C", 0.5, 0.3333, 0.3611], ["C", 0.6667, 0.6667, 0.3611], ["C", 0.8333, 0.0, 0.3611], ["C", 0.6667, 0.1667, 0.3611], ["C", 0.8333, 0.5, 0.3611], ["C", 0.0, 0.8333, 0.3611], ["C", 0.0, 0.3333, 0.3611], ["H", 0.1667, 0.6667, 0.338], ["H", 0.3333, 0.0, 0.338], ["H", 0.1667, 0.1667, 0.338], ["H", 0.3333, 0.5, 0.338], ["H", 0.5, 0.8333, 0.338], ["H", 0.5, 0.3333, 0.338], ["H", 0.6667, 0.6667, 0.338], ["H", 0.8333, 0.0, 0.338], ["H", 0.6667, 0.1667, 0.338], ["H", 0.8333, 0.5, 0.338], ["H", 0.0, 0.8333, 0.338], ["H", 0.0, 0.3333, 0.338], ["Si", 0.0019, 0.5015, 0.0007], ["Si", 0.179, 0.8353, 0.9975], ["Si", 0.0015, 0.0063, 0.999], ["Si", 0.1723, 0.3421, 0.0001], ["Si", 0.3391, 0.6711, 0.003], ["Si", 0.3369, 0.1696, 0.9998], ["Si", 0.5037, 0.5052, 0.0006], ["Si", 0.6665, 0.8341, 0.0029], ["Si", 0.5056, 0.0077, 0.9992], ["Si", 0.6716, 0.3379, 0.9996], ["Si", 0.8401, 0.6682, 0.9991], ["Si", 0.8377, 0.1709, 0.0006], ["C", 0.1705, 0.6678, 0.014], ["C", 0.3372, 0.0027, 0.0136], ["C", 0.168, 0.1709, 0.0124], ["C", 0.3389, 0.5043, 0.0148], ["C", 0.5028, 0.8389, 0.0146], ["C", 0.5037, 0.339, 0.0134], ["C", 0.6727, 0.6691, 0.0136], ["C", 0.8345, 0.0016, 0.0135], ["C", 0.6726, 0.1713, 0.0138], ["C", 0.8371, 0.5039, 0.0138], ["C", 0.007, 0.8388, 0.0106], ["C", 0.003, 0.3353, 0.0141], ["Si", 0.1674, 0.6672, 0.0546], ["Si", 0.3338, 0.0001, 0.054], ["Si", 0.1667, 0.167, 0.0539], ["Si", 0.334, 0.5001, 0.0552], ["Si", 0.5, 0.8348, 0.0551], ["Si", 0.5006, 0.3344, 0.0542], ["Si", 0.6679, 0.6663, 0.0547], ["Si", 0.8337, 0.0005, 0.0547], ["Si", 0.6676, 0.1676, 0.0543], ["Si", 0.8336, 0.5005, 0.0544], ["Si", 0.0019, 0.8346, 0.0533], ["Si", 0.0002, 0.3336, 0.0546], ["C", 0.1667, 0.5, 0.0679], ["C", 0.3333, 0.8333, 0.0679], ["C", 0.1667, 1.0, 0.0679], ["C", 0.3333, 0.3333, 0.0679], ["C", 0.5, 0.6667, 0.0679], ["C", 0.5, 0.1667, 0.0679], ["C", 0.6667, 0.5, 0.0679], ["C", 0.8333, 0.8333, 0.0679], ["C", 0.6667, 1.0, 0.0679], ["C", 0.8333, 0.3333, 0.0679], ["C", 0.0, 0.6667, 0.0679], ["C", 0.0, 0.1667, 0.0679], ["Si", 0.1667, 0.5, 0.1089], ["Si", 0.3333, 0.8333, 0.1089], ["Si", 0.1667, 1.0, 0.1089], ["Si", 0.3333, 0.3333, 0.1089], ["Si", 0.5, 0.6667, 0.1089], ["Si", 0.5, 0.1667, 0.1089], ["Si", 0.6667, 0.5, 0.1089], ["Si", 0.8333, 0.8333, 0.1089], ["Si", 0.6667, 1.0, 0.1089], ["Si", 0.8333, 0.3333, 0.1089], ["Si", 0.0, 0.6667, 0.1089], ["Si", 0.0, 0.1667, 0.1089], ["C", 0.1667, 0.6667, 0.1225], ["C", 0.3333, 0.0, 0.1225], ["C", 0.1667, 0.1667, 0.1225], ["C", 0.3333, 0.5, 0.1225], ["C", 0.5, 0.8333, 0.1225], ["C", 0.5, 0.3333, 0.1225], ["C", 0.6667, 0.6667, 0.1225], ["C", 0.8333, 0.0, 0.1225], ["C", 0.6667, 0.1667, 0.1225], ["C", 0.8333, 0.5, 0.1225], ["C", 0.0, 0.8333, 0.1225], ["C", 0.0, 0.3333, 0.1225], ["Si", 0.1667, 0.6667, 0.1633], ["Si", 0.3333, 0.0, 0.1633], ["Si", 0.1667, 0.1667, 0.1633], ["Si", 0.3333, 0.5, 0.1633], ["Si", 0.5, 0.8333, 0.1633], ["Si", 0.5, 0.3333, 0.1633], ["Si", 0.6667, 0.6667, 0.1633], ["Si", 0.8333, 0.0, 0.1633], ["Si", 0.6667, 0.1667, 0.1633], ["Si", 0.8333, 0.5, 0.1633], ["Si", 0.0, 0.8333, 0.1633], ["Si", 0.0, 0.3333, 0.1633], ["C", 1.0, 0.5, 0.1768], ["C", 0.1667, 0.8333, 0.1768], ["C", 0.0, 0.0, 0.1768], ["C", 0.1667, 0.3333, 0.1768], ["C", 0.3333, 0.6667, 0.1768], ["C", 0.3333, 0.1667, 0.1768], ["C", 0.5, 0.5, 0.1768], ["C", 0.6667, 0.8333, 0.1768], ["C", 0.5, 1.0, 0.1768], ["C", 0.6667, 0.3333, 0.1768], ["C", 0.8333, 0.6667, 0.1768], ["C", 0.8333, 0.1667, 0.1768], ["Si", 1.0, 0.5, 0.2177], ["Si", 0.1667, 0.8333, 0.2177], ["Si", 0.0, 0.0, 0.2177], ["Si", 0.1667, 0.3333, 0.2177], ["Si", 0.3333, 0.6667, 0.2177], ["Si", 0.3333, 0.1667, 0.2177], ["Si", 0.5, 0.5, 0.2177], ["Si", 0.6667, 0.8333, 0.2177], ["Si", 0.5, 1.0, 0.2177], ["Si", 0.6667, 0.3333, 0.2177], ["Si", 0.8333, 0.6667, 0.2177], ["Si", 0.8333, 0.1667, 0.2177], ["C", 0.1667, 0.6667, 0.2314], ["C", 0.3333, 0.0, 0.2314], ["C", 0.1667, 0.1667, 0.2314], ["C", 0.3333, 0.5, 0.2314], ["C", 0.5, 0.8333, 0.2314], ["C", 0.5, 0.3333, 0.2314], ["C", 0.6667, 0.6667, 0.2314], ["C", 0.8333, 0.0, 0.2314], ["C", 0.6667, 0.1667, 0.2314], ["C", 0.8333, 0.5, 0.2314], ["C", 0.0, 0.8333, 0.2314], ["C", 0.0, 0.3333, 0.2314], ["H", 0.1667, 0.6667, 0.2545], ["H", 0.3333, 0.0, 0.2545], ["H", 0.1667, 0.1667, 0.2545], ["H", 0.3333, 0.5, 0.2545], ["H", 0.5, 0.8333, 0.2545], ["H", 0.5, 0.3333, 0.2545], ["H", 0.6667, 0.6667, 0.2545], ["H", 0.8333, 0.0, 0.2545], ["H", 0.6667, 0.1667, 0.2545], ["H", 0.8333, 0.5, 0.2545], ["H", 0.0, 0.8333, 0.2545], ["H", 0.0, 0.3333, 0.2545], ["O", 0.3073, 0.6538, 0.6274], ["P", 0.4209, 0.9794, 0.7476], ["O", 0.2292, 0.1696, 0.9107], ["O", 0.03, 0.2097, 0.9244], ["O", 0.6078, 0.6845, 0.7142], ["O", 0.7274, 0.0995, 0.7936], ["O", 0.6542, 0.5744, 0.8696], ["O", 0.9932, 0.4878, 0.6291], ["O", 0.3907, 0.722, 0.7102], ["O", 0.1862, 0.608, 0.9157], ["O", 0.2856, 0.8344, 0.7488], ["O", 0.6388, 0.8136, 0.9671], ["O", 0.5868, 0.3382, 0.7235], ["Ga", 0.5088, 0.1783, 0.9486], ["O", 0.2247, 0.8607, 0.8317], ["P", 0.9094, 0.0892, 0.9434], ["O", 0.7079, 0.1368, 0.8883], ["O", 0.6386, 0.7933, 0.6286], ["P", 0.6062, 0.6562, 0.8488], ["O", 0.3529, 0.4667, 0.7082], ["O", 0.5077, 0.7095, 0.921], ["O", 0.9562, 0.3633, 0.882], ["O", 0.2806, 0.2157, 0.7579], ["O", 0.4892, 0.0138, 0.6287], ["P", 0.1801, 0.4015, 0.7102], ["P", 0.2824, 0.1179, 0.7796], ["P", 0.9136, 0.5646, 0.7095], ["O", 0.9764, 0.6829, 0.8527], ["O", 0.8734, 0.6957, 0.6248], ["O", 0.8631, 0.5677, 0.9133], ["O", 0.448, 0.0558, 0.7178], ["Ga", 0.7159, 0.4014, 0.7589], ["Ga", 0.3602, 0.0529, 0.8359], ["O", 0.8243, 0.0805, 0.7453], ["Ga", 0.1498, 0.5022, 0.8812], ["O", 0.6503, 0.7629, 0.7739], ["O", 0.9634, 0.0369, 0.7919], ["P", 0.4628, 0.6352, 0.7026], ["O", 0.8916, 0.7682, 0.7832], ["Ga", 0.807, 0.7751, 0.6941], ["O", 0.3472, 0.174, 0.9656], ["P", 0.698, 0.2007, 0.8152], ["O", 0.8549, 0.166, 0.9642], ["Ga", 0.192, 0.8172, 0.9241], ["O", 0.8164, 0.2301, 0.8379], ["O", 0.1386, 0.4546, 0.6828], ["O", 0.3625, 0.6698, 0.9659], ["P", 0.1416, 0.7448, 0.8552], ["O", 0.9982, 0.9677, 0.6268], ["P", 0.715, 0.683, 0.7864], ["O", 0.9819, 0.9393, 0.7415], ["P", 0.1212, 0.2108, 0.8953], ["O", 0.5059, 0.5182, 0.6266], ["O", 0.9784, 0.019, 0.9628], ["P", 0.9861, 0.9351, 0.7749], ["O", 0.8414, 0.6558, 0.9636], ["O", 0.7218, 0.3341, 0.7992], ["O", 0.6937, 0.2164, 0.7494], ["O", 0.1989, 0.8187, 0.884], ["Ga", 0.6917, 0.8274, 0.901], ["O", 0.8268, 0.1967, 0.6308], ["O", 0.1768, 0.6213, 0.8511], ["O", 0.6761, 0.8143, 0.8626], ["P", 0.3601, 0.1463, 0.9018], ["Ga", 0.1483, 0.4971, 0.947], ["O", 0.4348, 0.2107, 0.6803], ["Ga", 0.4709, 0.1611, 0.6446], ["O", 0.5514, 0.9558, 0.7547], ["O", 0.5057, 0.5432, 0.9639], ["O", 0.7037, 0.672, 0.8208], ["O", 0.1661, 0.3377, 0.6272], ["P", 0.7995, 0.2694, 0.8719], ["O", 0.3419, 0.0147, 0.9191], ["P", 0.8732, 0.6942, 0.9308], ["O", 0.325, 0.1648, 0.8106], ["P", 0.5818, 0.652, 0.6465], ["O", 0.0778, 0.6723, 0.7061], ["O", 0.3263, 0.1685, 0.626], ["O", 0.4111, 0.0759, 0.7713], ["O", 0.7338, 0.3668, 0.866], ["O", 0.5178, 0.0214, 0.9646], ["Ga", 0.2147, 0.6689, 0.7273], ["O", 0.7548, 0.7227, 0.921], ["O", 0.8334, 0.6468, 0.7146], ["O", 0.0032, 0.5004, 0.9659], ["Ga", 0.8133, 0.5569, 0.874], ["O", 0.1844, 0.3686, 0.9654], ["Ga", 0.8036, 0.331, 0.6534], ["O", 0.0259, 0.107, 0.8739], ["O", 0.9947, 0.8256, 0.6709], ["O", 0.4625, 0.6413, 0.6678], ["O", 0.6685, 0.3335, 0.9651], ["O", 0.1055, 0.2406, 0.7124], ["P", 0.7107, 0.0943, 0.7602], ["O", 0.6702, 0.5324, 0.7742], ["O", 0.8902, 0.4795, 0.7378], ["O", 0.1588, 0.4783, 0.7362], ["P", 0.5465, 0.2178, 0.7022], ["O", 0.6961, 0.6467, 0.6637], ["O", 0.6542, 0.3281, 0.6291], ["P", 0.5067, 0.6819, 0.9527], ["O", 0.8412, 0.9552, 0.6904], ["O", 0.3556, 0.1356, 0.8694], ["Ga", 0.9456, 0.061, 0.7199], ["O", 0.1472, 0.9582, 0.7801], ["O", 0.7916, 0.9879, 0.9238], ["Ga", 0.1615, 0.4894, 0.644], ["O", 0.6597, 0.2037, 0.684], ["O", 0.2019, 0.8148, 0.964], ["O", 0.5489, 0.1033, 0.8276], ["O", 0.8659, 0.4747, 0.6815], ["O", 0.5015, 0.2681, 0.9136], ["O", 0.0212, 0.8271, 0.9266], ["P", 0.0035, 0.8335, 0.6393], ["O", 0.2142, 0.374, 0.8893], ["O", 0.1428, 0.839, 0.6266], ["O", 0.4508, 0.5897, 0.8434]]}, "structure_after_r2scan": {"lattice_angstrom": [[9.228, 5.328, 0.0], [-9.228, 5.328, 0.0], [0.0, 0.0, 46.253]], "sites_fractional": [["Si", 0.9969, 0.4958, 0.5931], ["Si", 0.1649, 0.8339, 0.5906], ["Si", 0.9982, 0.9963, 0.5917], ["Si", 0.1642, 0.3306, 0.5924], ["Si", 0.3267, 0.663, 0.593], ["Si", 0.3283, 0.165, 0.592], ["Si", 0.4972, 0.4989, 0.5902], ["Si", 0.6606, 0.827, 0.5928], ["Si", 0.4968, 0.0003, 0.5937], ["Si", 0.6626, 0.3304, 0.593], ["Si", 0.8382, 0.6686, 0.5897], ["Si", 0.8309, 0.1715, 0.5956], ["C", 0.162, 0.665, 0.5791], ["C", 0.3315, 0.9991, 0.5785], ["C", 0.1622, 0.1639, 0.5789], ["C", 0.3314, 0.4991, 0.5783], ["C", 0.4966, 0.8316, 0.5804], ["C", 0.4981, 0.3325, 0.5789], ["C", 0.6675, 0.6659, 0.5784], ["C", 0.8292, 0.9991, 0.582], ["C", 0.6644, 0.1658, 0.5794], ["C", 0.8306, 0.4968, 0.5797], ["C", 0.0002, 0.8344, 0.5764], ["C", 0.9976, 0.3315, 0.5789], ["Si", 0.1657, 0.6659, 0.5381], ["Si", 0.3331, 0.9998, 0.538], ["Si", 0.1657, 0.166, 0.5381], ["Si", 0.3326, 0.4998, 0.5379], ["Si", 0.4993, 0.8332, 0.5387], ["Si", 0.4998, 0.3328, 0.538], ["Si", 0.6669, 0.6668, 0.5376], ["Si", 0.8324, 0.0004, 0.5391], ["Si", 0.6665, 0.1666, 0.5386], ["Si", 0.8328, 0.4986, 0.5382], ["Si", 0.0006, 0.834, 0.5368], ["Si", 0.9992, 0.3328, 0.5384], ["C", 0.1667, 0.5, 0.5246], ["C", 0.3333, 0.8333, 0.5246], ["C", 0.1667, 1.0, 0.5246], ["C", 0.3333, 0.3333, 0.5246], ["C", 0.5, 0.6667, 0.5246], ["C", 0.5, 0.1667, 0.5246], ["C", 0.6667, 0.5, 0.5246], ["C", 0.8333, 0.8333, 0.5246], ["C", 0.6667, 1.0, 0.5246], ["C", 0.8333, 0.3333, 0.5246], ["C", 0.0, 0.6667, 0.5246], ["C", 0.0, 0.1667, 0.5246], ["Si", 0.1667, 0.5, 0.4836], ["Si", 0.3333, 0.8333, 0.4836], ["Si", 0.1667, 1.0, 0.4836], ["Si", 0.3333, 0.3333, 0.4836], ["Si", 0.5, 0.6667, 0.4836], ["Si", 0.5, 0.1667, 0.4836], ["Si", 0.6667, 0.5, 0.4836], ["Si", 0.8333, 0.8333, 0.4836], ["Si", 0.6667, 1.0, 0.4836], ["Si", 0.8333, 0.3333, 0.4836], ["Si", 0.0, 0.6667, 0.4836], ["Si", 0.0, 0.1667, 0.4836], ["C", 0.1667, 0.6667, 0.47], ["C", 0.3333, 0.0, 0.47], ["C", 0.1667, 0.1667, 0.47], ["C", 0.3333, 0.5, 0.47], ["C", 0.5, 0.8333, 0.47], ["C", 0.5, 0.3333, 0.47], ["C", 0.6667, 0.6667, 0.47], ["C", 0.8333, 0.0, 0.47], ["C", 0.6667, 0.1667, 0.47], ["C", 0.8333, 0.5, 0.47], ["C", 0.0, 0.8333, 0.47], ["C", 0.0, 0.3333, 0.47], ["Si", 0.1667, 0.6667, 0.4292], ["Si", 0.3333, 0.0, 0.4292], ["Si", 0.1667, 0.1667, 0.4292], ["Si", 0.3333, 0.5, 0.4292], ["Si", 0.5, 0.8333, 0.4292], ["Si", 0.5, 0.3333, 0.4292], ["Si", 0.6667, 0.6667, 0.4292], ["Si", 0.8333, 0.0, 0.4292], ["Si", 0.6667, 0.1667, 0.4292], ["Si", 0.8333, 0.5, 0.4292], ["Si", 0.0, 0.8333, 0.4292], ["Si", 0.0, 0.3333, 0.4292], ["C", 1.0, 0.5, 0.4157], ["C", 0.1667, 0.8333, 0.4157], ["C", 0.0, 0.0, 0.4157], ["C", 0.1667, 0.3333, 0.4157], ["C", 0.3333, 0.6667, 0.4157], ["C", 0.3333, 0.1667, 0.4157], ["C", 0.5, 0.5, 0.4157], ["C", 0.6667, 0.8333, 0.4157], ["C", 0.5, 1.0, 0.4157], ["C", 0.6667, 0.3333, 0.4157], ["C", 0.8333, 0.6667, 0.4157], ["C", 0.8333, 0.1667, 0.4157], ["Si", 1.0, 0.5, 0.3747], ["Si", 0.1667, 0.8333, 0.3747], ["Si", 0.0, 0.0, 0.3747], ["Si", 0.1667, 0.3333, 0.3747], ["Si", 0.3333, 0.6667, 0.3747], ["Si", 0.3333, 0.1667, 0.3747], ["Si", 0.5, 0.5, 0.3747], ["Si", 0.6667, 0.8333, 0.3747], ["Si", 0.5, 1.0, 0.3747], ["Si", 0.6667, 0.3333, 0.3747], ["Si", 0.8333, 0.6667, 0.3747], ["Si", 0.8333, 0.1667, 0.3747], ["C", 0.1667, 0.6667, 0.3611], ["C", 0.3333, 0.0, 0.3611], ["C", 0.1667, 0.1667, 0.3611], ["C", 0.3333, 0.5, 0.3611], ["C", 0.5, 0.8333, 0.3611], ["C", 0.5, 0.3333, 0.3611], ["C", 0.6667, 0.6667, 0.3611], ["C", 0.8333, 0.0, 0.3611], ["C", 0.6667, 0.1667, 0.3611], ["C", 0.8333, 0.5, 0.3611], ["C", 0.0, 0.8333, 0.3611], ["C", 0.0, 0.3333, 0.3611], ["H", 0.1667, 0.6667, 0.338], ["H", 0.3333, 0.0, 0.338], ["H", 0.1667, 0.1667, 0.338], ["H", 0.3333, 0.5, 0.338], ["H", 0.5, 0.8333, 0.338], ["H", 0.5, 0.3333, 0.338], ["H", 0.6667, 0.6667, 0.338], ["H", 0.8333, 0.0, 0.338], ["H", 0.6667, 0.1667, 0.338], ["H", 0.8333, 0.5, 0.338], ["H", 0.0, 0.8333, 0.338], ["H", 0.0, 0.3333, 0.338], ["Si", 0.9991, 0.4987, 0.0009], ["Si", 0.1751, 0.8319, 0.9974], ["Si", 0.9996, 0.002, 0.9994], ["Si", 0.1703, 0.3387, 0.0003], ["Si", 0.3366, 0.6687, 0.003], ["Si", 0.3353, 0.167, 0.9994], ["Si", 0.5014, 0.503, 0.0005], ["Si", 0.6642, 0.8316, 0.0028], ["Si", 0.5033, 0.0045, 0.9992], ["Si", 0.6694, 0.3349, 0.9995], ["Si", 0.8368, 0.6648, 0.9992], ["Si", 0.8362, 0.1671, 0.0004], ["C", 0.1684, 0.6654, 0.0139], ["C", 0.3348, 1.0, 0.0134], ["C", 0.1667, 0.1679, 0.0123], ["C", 0.3369, 0.5021, 0.0148], ["C", 0.5009, 0.8365, 0.0146], ["C", 0.5017, 0.3367, 0.0132], ["C", 0.6708, 0.667, 0.0135], ["C", 0.8328, 0.9987, 0.0135], ["C", 0.6713, 0.1686, 0.0135], ["C", 0.8346, 0.5012, 0.0138], ["C", 0.0042, 0.8352, 0.0108], ["C", 0.0008, 0.3323, 0.014], ["Si", 0.1671, 0.6667, 0.0545], ["Si", 0.3334, 0.9996, 0.0539], ["Si", 0.1666, 0.1666, 0.0539], ["Si", 0.3338, 0.4998, 0.055], ["Si", 0.4996, 0.8345, 0.055], ["Si", 0.5003, 0.3342, 0.054], ["Si", 0.6675, 0.6659, 0.0546], ["Si", 0.8332, 0.9999, 0.0546], ["Si", 0.6676, 0.1672, 0.0542], ["Si", 0.8331, 0.4999, 0.0543], ["Si", 0.0014, 0.8339, 0.0533], ["Si", 0.9996, 0.3329, 0.0545], ["C", 0.1667, 0.5, 0.0679], ["C", 0.3333, 0.8333, 0.0679], ["C", 0.1667, 1.0, 0.0679], ["C", 0.3333, 0.3333, 0.0679], ["C", 0.5, 0.6667, 0.0679], ["C", 0.5, 0.1667, 0.0679], ["C", 0.6667, 0.5, 0.0679], ["C", 0.8333, 0.8333, 0.0679], ["C", 0.6667, 1.0, 0.0679], ["C", 0.8333, 0.3333, 0.0679], ["C", 0.0, 0.6667, 0.0679], ["C", 0.0, 0.1667, 0.0679], ["Si", 0.1667, 0.5, 0.1089], ["Si", 0.3333, 0.8333, 0.1089], ["Si", 0.1667, 1.0, 0.1089], ["Si", 0.3333, 0.3333, 0.1089], ["Si", 0.5, 0.6667, 0.1089], ["Si", 0.5, 0.1667, 0.1089], ["Si", 0.6667, 0.5, 0.1089], ["Si", 0.8333, 0.8333, 0.1089], ["Si", 0.6667, 1.0, 0.1089], ["Si", 0.8333, 0.3333, 0.1089], ["Si", 0.0, 0.6667, 0.1089], ["Si", 0.0, 0.1667, 0.1089], ["C", 0.1667, 0.6667, 0.1225], ["C", 0.3333, 0.0, 0.1225], ["C", 0.1667, 0.1667, 0.1225], ["C", 0.3333, 0.5, 0.1225], ["C", 0.5, 0.8333, 0.1225], ["C", 0.5, 0.3333, 0.1225], ["C", 0.6667, 0.6667, 0.1225], ["C", 0.8333, 0.0, 0.1225], ["C", 0.6667, 0.1667, 0.1225], ["C", 0.8333, 0.5, 0.1225], ["C", 0.0, 0.8333, 0.1225], ["C", 0.0, 0.3333, 0.1225], ["Si", 0.1667, 0.6667, 0.1633], ["Si", 0.3333, 0.0, 0.1633], ["Si", 0.1667, 0.1667, 0.1633], ["Si", 0.3333, 0.5, 0.1633], ["Si", 0.5, 0.8333, 0.1633], ["Si", 0.5, 0.3333, 0.1633], ["Si", 0.6667, 0.6667, 0.1633], ["Si", 0.8333, 0.0, 0.1633], ["Si", 0.6667, 0.1667, 0.1633], ["Si", 0.8333, 0.5, 0.1633], ["Si", 0.0, 0.8333, 0.1633], ["Si", 0.0, 0.3333, 0.1633], ["C", 1.0, 0.5, 0.1768], ["C", 0.1667, 0.8333, 0.1768], ["C", 0.0, 0.0, 0.1768], ["C", 0.1667, 0.3333, 0.1768], ["C", 0.3333, 0.6667, 0.1768], ["C", 0.3333, 0.1667, 0.1768], ["C", 0.5, 0.5, 0.1768], ["C", 0.6667, 0.8333, 0.1768], ["C", 0.5, 1.0, 0.1768], ["C", 0.6667, 0.3333, 0.1768], ["C", 0.8333, 0.6667, 0.1768], ["C", 0.8333, 0.1667, 0.1768], ["Si", 1.0, 0.5, 0.2177], ["Si", 0.1667, 0.8333, 0.2177], ["Si", 0.0, 0.0, 0.2177], ["Si", 0.1667, 0.3333, 0.2177], ["Si", 0.3333, 0.6667, 0.2177], ["Si", 0.3333, 0.1667, 0.2177], ["Si", 0.5, 0.5, 0.2177], ["Si", 0.6667, 0.8333, 0.2177], ["Si", 0.5, 1.0, 0.2177], ["Si", 0.6667, 0.3333, 0.2177], ["Si", 0.8333, 0.6667, 0.2177], ["Si", 0.8333, 0.1667, 0.2177], ["C", 0.1667, 0.6667, 0.2314], ["C", 0.3333, 0.0, 0.2314], ["C", 0.1667, 0.1667, 0.2314], ["C", 0.3333, 0.5, 0.2314], ["C", 0.5, 0.8333, 0.2314], ["C", 0.5, 0.3333, 0.2314], ["C", 0.6667, 0.6667, 0.2314], ["C", 0.8333, 0.0, 0.2314], ["C", 0.6667, 0.1667, 0.2314], ["C", 0.8333, 0.5, 0.2314], ["C", 0.0, 0.8333, 0.2314], ["C", 0.0, 0.3333, 0.2314], ["H", 0.1667, 0.6667, 0.2545], ["H", 0.3333, 0.0, 0.2545], ["H", 0.1667, 0.1667, 0.2545], ["H", 0.3333, 0.5, 0.2545], ["H", 0.5, 0.8333, 0.2545], ["H", 0.5, 0.3333, 0.2545], ["H", 0.6667, 0.6667, 0.2545], ["H", 0.8333, 0.0, 0.2545], ["H", 0.6667, 0.1667, 0.2545], ["H", 0.8333, 0.5, 0.2545], ["H", 0.0, 0.8333, 0.2545], ["H", 0.0, 0.3333, 0.2545], ["O", 0.3074, 0.6492, 0.6277], ["P", 0.4358, 0.957, 0.7474], ["O", 0.2335, 0.1665, 0.9094], ["O", 0.0312, 0.198, 0.9247], ["O", 0.6056, 0.6612, 0.7141], ["O", 0.7303, 0.0664, 0.7958], ["O", 0.6407, 0.5533, 0.8668], ["O", 0.9938, 0.4839, 0.6292], ["O", 0.3898, 0.7016, 0.7111], ["O", 0.171, 0.5929, 0.916], ["O", 0.2979, 0.8155, 0.7496], ["O", 0.6347, 0.8104, 0.9669], ["O", 0.5932, 0.3029, 0.7262], ["Ga", 0.507, 0.1727, 0.9485], ["O", 0.2046, 0.8336, 0.8314], ["P", 0.9082, 0.0783, 0.9433], ["O", 0.6862, 0.1103, 0.8901], ["O", 0.6392, 0.7881, 0.6289], ["P", 0.6209, 0.6534, 0.8453], ["O", 0.352, 0.4476, 0.7067], ["O", 0.5028, 0.7058, 0.9207], ["O", 0.9348, 0.3372, 0.8848], ["O", 0.2981, 0.2009, 0.7574], ["O", 0.4897, 0.0092, 0.6286], ["P", 0.1795, 0.3838, 0.7094], ["P", 0.302, 0.1017, 0.7784], ["P", 0.9164, 0.5498, 0.7101], ["O", 0.9601, 0.6582, 0.8545], ["O", 0.8746, 0.6928, 0.6248], ["O", 0.8412, 0.5419, 0.9142], ["O", 0.4669, 0.0272, 0.717], ["Ga", 0.7235, 0.3694, 0.7601], ["Ga", 0.3517, 0.0212, 0.8361], ["O", 0.8346, 0.0368, 0.7496], ["Ga", 0.1263, 0.4806, 0.8824], ["O", 0.6771, 0.7396, 0.7716], ["O", 0.9871, 0.0101, 0.7925], ["P", 0.4621, 0.6168, 0.7024], ["O", 0.9174, 0.7454, 0.7811], ["Ga", 0.8049, 0.7565, 0.6948], ["O", 0.3461, 0.1704, 0.9652], ["P", 0.6853, 0.1588, 0.8165], ["O", 0.8533, 0.1564, 0.9637], ["Ga", 0.1786, 0.8007, 0.9239], ["O", 0.8018, 0.1984, 0.8404], ["O", 0.1372, 0.4392, 0.6826], ["O", 0.3587, 0.667, 0.9657], ["P", 0.1249, 0.7207, 0.8555], ["O", 0.9983, 0.9643, 0.6273], ["P", 0.7419, 0.6645, 0.7861], ["O", 0.0054, 0.9241, 0.7404], ["P", 0.1187, 0.1999, 0.895], ["O", 0.5065, 0.5135, 0.6264], ["O", 0.9756, 0.0083, 0.963], ["P", 0.0095, 0.9135, 0.7737], ["O", 0.8325, 0.6484, 0.9637], ["O", 0.7015, 0.2874, 0.8], ["O", 0.7295, 0.1966, 0.7499], ["O", 0.1905, 0.7994, 0.8837], ["Ga", 0.6864, 0.8161, 0.9003], ["O", 0.8289, 0.1903, 0.6304], ["O", 0.1567, 0.5947, 0.8513], ["O", 0.6878, 0.8045, 0.8618], ["P", 0.3548, 0.1279, 0.9009], ["Ga", 0.1413, 0.4884, 0.9478], ["O", 0.443, 0.189, 0.682], ["Ga", 0.4718, 0.1557, 0.6445], ["O", 0.5641, 0.9328, 0.7556], ["O", 0.5017, 0.5407, 0.9638], ["O", 0.7384, 0.6751, 0.8205], ["O", 0.1664, 0.3338, 0.6272], ["P", 0.78, 0.2421, 0.8736], ["O", 0.3271, 0.9966, 0.919], ["P", 0.8574, 0.6745, 0.9304], ["O", 0.3399, 0.1438, 0.8097], ["P", 0.5837, 0.6461, 0.6464], ["O", 0.081, 0.6587, 0.7072], ["O", 0.3295, 0.1685, 0.6266], ["O", 0.4331, 0.0638, 0.7695], ["O", 0.7167, 0.3401, 0.8662], ["O", 0.5143, 0.0161, 0.9645], ["Ga", 0.214, 0.6475, 0.7286], ["O", 0.7386, 0.7018, 0.9203], ["O", 0.8337, 0.6293, 0.7151], ["O", 0.9978, 0.4953, 0.9662], ["Ga", 0.7935, 0.5298, 0.8748], ["O", 0.1812, 0.3631, 0.9656], ["Ga", 0.8065, 0.3216, 0.6532], ["O", 0.0232, 0.0938, 0.874], ["O", 0.9956, 0.8186, 0.6712], ["O", 0.4644, 0.6337, 0.6678], ["O", 0.6649, 0.329, 0.965], ["O", 0.1062, 0.2228, 0.7114], ["P", 0.7256, 0.0658, 0.7621], ["O", 0.6937, 0.508, 0.7775], ["O", 0.8953, 0.4636, 0.738], ["O", 0.1599, 0.4568, 0.7362], ["P", 0.5569, 0.1923, 0.7027], ["O", 0.6966, 0.6373, 0.6634], ["O", 0.6554, 0.3225, 0.6295], ["P", 0.5028, 0.6792, 0.9526], ["O", 0.8369, 0.9363, 0.6923], ["O", 0.3484, 0.112, 0.8686], ["Ga", 0.9545, 0.0406, 0.7206], ["O", 0.1716, 0.9394, 0.778], ["O", 0.7935, 0.9752, 0.9235], ["Ga", 0.1615, 0.4847, 0.644], ["O", 0.6731, 0.1894, 0.6839], ["O", 0.1916, 0.8091, 0.9638], ["O", 0.5362, 0.0532, 0.8282], ["O", 0.8698, 0.4629, 0.6818], ["O", 0.4991, 0.2478, 0.9122], ["O", 0.0052, 0.8049, 0.9246], ["P", 0.0041, 0.8297, 0.6395], ["O", 0.2046, 0.3631, 0.8887], ["O", 0.1438, 0.8371, 0.6268], ["O", 0.4751, 0.6011, 0.8342]]}, "definitions": "The barrier for holes is the channel's valence edge less the insulator's, and that for electrons is the insulator's conduction edge less the channel's. By our own rule, the glass's valence edge passes over one filled level for every 20 anions, which in oxides usually puts it 0.2 to 0.7 eV under the highest, and with nitrogen can put it further. Its conduction edge passes over up to as many empty levels that are spread over fewer than ten atoms.", "run_times": ["r²SCAN and HSE06 on the channel's crystal (8 atoms): 8 s on 16 vCPUs (Intel Xeon).", "melt, quench and vibrations of the glass with PET-MAD, 6 runs (118 atoms): 2,053 to 2,282 s each on 4 vCPUs (AMD EPYC).", "r²SCAN relaxation of the glass in the DFT code, 6 runs (118 atoms): 238 to 796 s each on 16 vCPUs (AMD EPYC, Intel Xeon).", "levels of the glass in the DFT code, once with HSE06 and twice with dielectric-dependent PBE0, 6 runs (118 atoms): 282 to 841 s each on 16 vCPUs (AMD EPYC, Intel Xeon).", "melt and quench of the insulator on the channel with PET-MAD, 10 runs (285 atoms): 935 to 1,961 s each on 16 vCPUs (AMD EPYC).", "r²SCAN relaxation of the stack in the DFT code, 10 runs (381 atoms): 214 to 496 s each on 16 vCPUs (AMD EPYC, Intel Xeon)."]}